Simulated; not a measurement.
{"formula": "LaGdNi4In2", "space_group": "Pmm2", "property": "Bader charges", "method": {"name": "r²SCAN, with Bader's analysis of the density", "program": "our DFT code", "known_error": "In our tests on over 100 crystals, our DFT code's and VASP's mean charges of an element differed by 0.01 e in the median, and by about 0.3 e at most, in perchlorates, where our DFT code's match a calculation with all the electrons."}, "notes": ["Sites are numbered by element in the order of the structure's list, and are given only where an element's atoms differ by 0.05 e or more.", "A Bader charge is not an oxidation state: in a salt it's usually smaller, and in an alloy it also counts how the atoms share the space.", "Our own script averages the atoms' charges, and gives any maximum of the density on a bond between two like atoms of a non-metal or metalloid to those atoms.", "Electrons between the atoms, as in an electride, count as an atom's unless the density has a maximum there.", "The remaining notes are on the crystal's structure and ground state.", "r²SCAN can choose the wrong magnetic order in a metal."], "caution": "The crystal's structure or ground state is in some doubt; see the notes after the results.", "structure": {"cell": {"a": 4.048, "b": 5.19, "c": 7.079}, "sites": [["La", "1a", 0, 0, 0], ["Gd", "1b", 0, 0.5, 0.4642], ["Ni", "1a", 0, 0, 0.6228], ["Ni", "1b", 0, 0.5, 0.8432], ["Ni", "2h", 0.5, 0.2581, 0.7267], ["In", "1c", 0.5, 0, 0.3928], ["In", "1d", 0.5, 0.5, 0.0827]], "relaxed_in": "r²SCAN", "starting_structure": "a calculated one from the Open Quantum Materials Database"}, "values": {"mean_charges_e": {"La": 1.29, "Gd": 1.45, "Ni": -0.49, "In": -0.38}, "charges_of_unlike_sites_e": {"Ni1": -0.55, "Ni2": -0.53, "Ni3": -0.44, "In1": -0.35, "In2": -0.41}, "mean_basin_volumes_Å3": {"La": 21.8, "Gd": 18.4, "Ni": 14.3, "In": 25.6}}, "ground_state": {"method": "r²SCAN", "program": "our DFT code", "energy_above_hull_meV_per_atom": 13, "magnetic_order": "ferromagnetic", "kind_of_order_is_decided_in_this_method": false}, "notes_on_the_results": {"notes": ["The remaining notes are on the crystal's structure and ground state.", "The magnetic order is undecided, since the lowest states are too close to rank with confidence."]}, "run_times": {"this_property": ["Our DFT code, r²SCAN single point with Bader charges (8 atoms, 576 k-points, spin-polarised): 44 s on 16 vCPUs (AMD EPYC)."]}}